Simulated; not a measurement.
{"formula": "CaSc2O4", "space_group": "Fd-3m", "property": "point defect", "of": {"defect": "interstitial Sc"}, "method": {"name": "HSE06 supercell at one k-point, with the atoms held where r²SCAN left them after a search in PBEsol, and corrected for its size", "program": "VASP 6.6.1, with our DFT code for the band gap and the permittivities, and pydefect 0.10.1 for the correction"}, "notes": ["Charges from +3 to +1 were calculated, in a supercell of 84 atoms whose images lie 11.1 Å apart. There, at one mean-value k-point, away from Γ, VASP relaxed ten defect structures with PBEsol, and then, with r²SCAN, the best at each charge that the defect held. A relaxation stops, often at its first step in the second functional, once it is predicted to gain under 4 meV more in the first or 8 meV in the second, and that gain is counted. One that runs out of steps may have up to 50 meV left. The size correction (after Kumagai and Oba) uses a static permittivity of 16.3.", "Where Sc has a partly filled d or f shell, its levels are less sure, since its structures and spins come from semilocal functionals, and a hybrid too can misplace such a shell.", "Each charge's spin was chosen at a k-point that splits degenerate levels, and in PBEsol unless another came close there, so a higher one may be the true one. Only its likeliest places were calculated, so a lower one may have been missed. Only the nearest neighbours are listed, so longer bonds may be left out.", "The remaining notes are on the crystal's structure and ground state.", "The gap in r²SCAN is typically 20 to 30% too narrow, by our tests."], "caution": "Some of these results are doubtful; see the notes after them.", "structure": {"origin_choice": 2, "cell": {"a": 9.068}, "sites": [["Ca", "8a", 0.125, 0.125, 0.125], ["Sc", "16d", 0.5, 0.5, 0.5], ["O", "32e", 0.2662, 0.2662, 0.2662]], "relaxed_in": "r²SCAN", "starting_structure": "a calculated one from the Open Quantum Materials Database"}, "values": {"host_band_gap_eV": 5.57, "stable_charges": null, "transition_levels": [{"charges": "+3/+2", "above_valence_band_eV": 4.69, "below_conduction_band_eV": 0.88}, {"charges": "+2/+1", "above_valence_band_eV": null, "below_conduction_band_eV": null}, {"charges": "+1/0", "above_valence_band_eV": null, "below_conduction_band_eV": null}]}, "ground_state": {"method": "r²SCAN", "program": "our DFT code", "energy_above_hull_meV_per_atom": 25, "magnetic_order": "none"}, "notes_on_the_results": {"notes": ["VASP then ran HSE06 on three of the defect's structures and on the perfect cell, with the atoms held. Those are the states that were stable in r²SCAN or might become so, with any other spin that lay lowest in PBEsol but that neither of the two could hold, and the hybrid hasn't tested any other charge. The valence-band top is the perfect cell's highest level, moved by r²SCAN's step from its k-point to the true top, and the gap of 5.6 eV is HSE06's by our DFT code.", "As the Fermi level rises through the gap, the defect's charge seems to go from +3 to +2, then +1, then 0. (+3/+2) lies 4.69 eV above the valence-band top and 0.88 eV below the conduction-band bottom. (+2/+1) isn't settled: at a charge of +1, a further electron may well be held like the one before it, but this method can't show by how much. (+1/0) isn't settled: at a charge of +1, a further electron may well be held like the one before it, but this method can't show by how much. It isn't known whether the defect can turn negative.", "Counting from the valence-band top, the study from r²SCAN's energies, in the same gap, has (+3/+2) at 4.57 eV; (+2/+1) not settled; (+1/0) not settled. Not all of that study's levels are settled.", "At a charge of +3, it has 5 O at 1.96 to 2.20 Å, and one Ca atom has moved 1.6 Å away from it. At a charge of +2, with one unpaired electron and 72% of the atoms' spin on one Sc, it has 5 O at 2.01 to 2.35 Å, and one Ca atom has moved 1.6 Å away from it.", "In HSE06 some of the charge is in a band at a charge of +1, so that state is left out.", "These further numbers aren't settled. A state at a charge of +1 isn't counted, since some of the charge is in a band. If it is counted, then by HSE06's own states, at +3, +2 and +1, (+2/+1) lies 0.56 eV inside the conduction band. The energy of so spread an electron depends on the cell. At its one k-point, the perfect crystal's lowest empty level lies 0.26 eV above the conduction-band bottom, and the electron gains up to 0.12 eV by exchange with itself.", "HSE06 often makes so wide a gap too narrow, by a few tenths of an eV or, in the widest, by over 2 eV, so levels may lie further from one edge or both than is given, and one just inside the true gap may be missed.", "The remaining notes are on the crystal's structure and ground state.", "The crystal lies 25 meV per atom above another structure of this formula, a measured one (COD 1528585) in space group Pnma."], "on_the_method": {"known_error": "This sort of defect wasn't checked systematically, but donors' levels deeper than 0.1 eV were 0.3 eV from measured ones on average, and anion vacancies' 0.5 eV."}}, "run_times": {"this_property": ["Our DFT code, r²SCAN single point (14 atoms, 4×4×4 k-mesh): 6 s on 4 vCPUs (Intel Xeon).", "Our DFT code, HSE06 single point with band energies (14 atoms, 3×3×3 k-mesh, bands at 1 k-point): 11 s on 16 vCPUs (Intel Xeon).", "Our DFT code, r²SCAN single point with band energies (14 atoms, 5×5×5 k-mesh, bands at 4 k-points): 6 s on 4 vCPUs (Intel Xeon).", "Our DFT code, r²SCAN DFPT Γ-point phonons, permittivity and Born charges with their ground state (14 atoms, 4×4×4 k-mesh, further k-points of its own for the field's response): 21 s on 16 vCPUs (AMD EPYC).", "pydefect, finite-size charge corrections, 17 runs: 1 to 3 s each on 4 vCPUs, summing to 35 s.", "Its runs, timed or not, include those on the perfect crystal, and the semilocal search for the defect's structures."]}}